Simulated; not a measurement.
{"material": "amorphous Hf₅₄Nb₂₄Zr₂₂ oxide", "family": "optical oxide films and glasses", "design": {"base": "Hf", "second": "Zr", "second_percent": 22, "third": "Nb", "third_percent": 24, "fourth": null, "fourth_percent": 0}, "nominal_atomic_percent": {"Hf": 17.31, "Nb": 7.69, "O": 67.95, "Zr": 7.05}, "method": "One cell of this glass, which learned potentials quenched from the melt and DFT then relaxed. One cell's values scatter about the glass's. Springs kept the hot anions from pairing. So fast a quench leaves more disorder than a real glass has, and the composition may really crystallise or unmix. VASP then calculated the cells in r²SCAN+rVV10 at one k-point, without spin. A learned potential proposes how the ions follow a strain or a field, and directions in which it slides are pinned. That can leave one cell's modulus a fifth too high. The moduli are Voigt's averages, an upper bound. Neighbours are counted within 1.32 times the cation's usual distance to its three nearest anions, and their means are over the cations. The mean bond length averages each kind of bond's median. The formation energy is from the elements' crystals and molecules, with no correction. The electrons' responses are plain r²SCAN's. The spectrum is of independent electrons on a finer mesh, with the empty bands raised by HSE06's shift. Tauc's line is fitted where α is 30,000 to 200,000 per cm, and no gap is given where it ends well below the cells' lowest transitions. The index is at 633 nm, from ε∞ in a finite field, with that spectrum's dispersion.", "check_against_measurements": {"summary": "Against measurements on dense films and bulk glasses of oxides and oxynitrides, this method's mean error, and its root-mean-square error in a change, were: density 1% low and 5% (45 cases); Young's modulus 18% low and 21% (29 cases); index 1% high and 3% (34 cases); dielectric constant κ 3% low and 37% (76 cases); Tauc gap 13% low and 23% (31 cases, and 1 with no value). Over amorphous materials of all sorts, they were 1% high and 2% for 50 bond lengths, and 1% high and 13% for 53 coordination numbers. No formation energy or thermal conductivity was compared.", "properties": {"density": {"bar": "met", "least_change_taken_as_resolved": "12%"}, "Young's modulus": {"bar": "missed, with an error in a change of 21% (23% among films), against a bar of 11% and 64% for predicting no change", "least_change_taken_as_resolved": "26%"}, "refractive index": {"bar": "missed, with an error in a change of 4.1% among films, against a bar of 3.5% and 19% for predicting no change", "least_change_taken_as_resolved": "7%"}, "dielectric constant κ": {"bar": "missed, with an error in a change of 37% (45% among films), against a bar of 15% and 90% for predicting no change", "least_change_taken_as_resolved": "57%"}, "Tauc gap": {"bar": "missed, with an error in a change of 23%, against a bar of 9% and 39% for predicting no change", "least_change_taken_as_resolved": "26%"}, "mean bond length": {"bar": "missed, with an error in a change of 2.7% among films, against a bar of 2% and 22% for predicting no change", "least_change_taken_as_resolved": "4%"}, "mean coordination number": {"bar": "missed, with an error in a change of 13% (15% among films), against a bar of 10% and 69% for predicting no change", "least_change_taken_as_resolved": "17%"}}}, "atoms_in_the_cell": {"Hf": 17, "Nb": 8, "O": 68, "Zr": 7}, "density_g_per_cm3": 6.931, "youngs_modulus_gpa": 107.17, "mean_coordination": 6.094, "mean_bond_length_angstrom": 2.073, "formation_energy_ev_per_atom": -3.44, "bulk_modulus_gpa": 91.608, "shear_modulus_gpa": 41.061, "failures": [], "structure_from_the_learned_potential": {"cubic_cell_side_angstrom": 10.997, "positions_angstrom": {"Hf": [[10.118, 10.19, 2.804], [6.76, 0.393, 8.957], [3.957, 5.489, 6.464], [6.84, 5.115, 0.592], [6.132, 3.066, 5.075], [9.675, 6.928, 2.062], [8.857, 3.865, 6.554], [3.55, 1.96, 3.25], [0.712, 4.229, 1.556], [0.713, 3.533, 7.98], [3.817, 3.351, 0.486], [4.289, 7.547, 0.84], [2.763, 5.422, 9.342], [5.542, 3.53, 8.548], [3.87, 10.838, 0.44], [9.563, 8.984, 9.128], [9.759, 5.726, 9.65]], "Nb": [[6.276, 9.317, 6.283], [10.089, 1.277, 10.676], [8.898, 2.791, 3.378], [6.81, 1.764, 1.044], [0.711, 5.163, 4.743], [9.273, 0.261, 6.215], [6.146, 10.942, 3.616], [2.581, 8.832, 6.583]], "O": [[6.458, 9.105, 3.807], [9.565, 9.958, 4.777], [5.366, 7.03, 2.657], [5.238, 2.384, 1.761], [1.041, 10.546, 3.088], [8.577, 8.754, 2.06], [7.917, 5.119, 9.982], [8.173, 1.511, 10.478], [9.694, 3.93, 8.37], [7.872, 9.81, 9.919], [2.598, 5.352, 4.782], [5.659, 0.77, 10.705], [7.927, 3.31, 1.634], [0.233, 6.645, 5.624], [2.972, 9.203, 1.205], [1.099, 9.145, 7.672], [7.204, 7.707, 5.929], [10.15, 10.918, 0.879], [7.052, 0.01, 1.841], [9.024, 7.126, 4.077], [4.729, 3.612, 3.8], [7.031, 10.882, 5.53], [5.345, 9.301, 0.517], [10.715, 2.65, 0.804], [9.947, 7.199, 8.255], [9.033, 2.057, 5.389], [3.648, 3.506, 9.495], [0.379, 5.855, 2.981], [0.081, 8.372, 2.185], [3.227, 7.228, 7.249], [3.027, 10.681, 7.062], [3.002, 1.556, 1.161], [10.671, 10.571, 9.489], [4.429, 0.007, 2.804], [8.289, 0.866, 7.783], [0.001, 3.901, 6.062], [2.065, 8.541, 4.85], [6.958, 3.478, 7.029], [5.332, 5.852, 4.923], [9.17, 7.632, 10.726], [5.316, 1.542, 8.07], [2.299, 4.743, 7.394], [0.352, 1.932, 9.336], [6.033, 9.761, 8.054], [6.274, 7.012, 0.113], [2.471, 1.867, 4.846], [8.728, 5.764, 6.45], [3.324, 7.044, 10.231], [7.813, 4.099, 4.506], [2.857, 6.893, 2.295], [10.366, 5.504, 0.664], [2.586, 3.739, 2.488], [7.804, 6.011, 2.165], [5.011, 1.264, 4.886], [4.567, 9.082, 5.774], [5.994, 3.39, 10.585], [10.589, 3.665, 3.45], [4.746, 5.069, 1.183], [2.781, 10.871, 9.843], [10.934, 0.514, 6.803], [7.016, 1.8, 3.589], [8.915, 9.343, 7.221], [9.455, 1.129, 2.98], [2.072, 2.032, 7.645], [4.819, 5.399, 8.282], [2.174, 4.572, 0.19], [0.724, 5.157, 9.238], [4.523, 3.463, 6.48]], "Zr": [[4.035, 5.484, 3.172], [9.38, 7.557, 6.117], [3.586, 1.548, 6.474], [6.917, 6.994, 3.93], [1.897, 8.774, 2.839], [7.314, 8.73, 0.51], [1.387, 0.183, 8.447]]}}, "structure_relaxed_by_dft": {"cubic_cell_side_angstrom": 10.966, "positions_angstrom": {"Hf": [[10.118, 10.162, 2.81], [6.743, 0.417, 8.992], [3.942, 5.461, 6.417], [6.822, 5.101, 0.573], [6.13, 3.033, 5.053], [9.666, 6.917, 2.033], [8.837, 3.854, 6.543], [3.523, 1.954, 3.224], [0.734, 4.255, 1.53], [0.722, 3.509, 7.948], [3.788, 3.346, 0.436], [4.295, 7.508, 0.83], [2.756, 5.463, 9.246], [5.531, 3.549, 8.517], [3.844, 10.792, 0.448], [9.539, 8.973, 9.114], [9.735, 5.718, 9.604]], "Nb": [[6.285, 9.264, 6.322], [10.055, 1.296, 10.661], [8.891, 2.804, 3.346], [6.77, 1.752, 1.121], [0.719, 5.135, 4.732], [9.212, 0.276, 6.211], [6.105, 10.87, 3.61], [2.54, 8.767, 6.61]], "O": [[6.399, 9.045, 3.842], [9.573, 9.92, 4.797], [5.386, 6.985, 2.647], [5.186, 2.421, 1.75], [1.073, 10.512, 3.11], [8.571, 8.746, 2.085], [7.882, 5.114, 9.918], [8.123, 1.51, 10.506], [9.666, 3.904, 8.36], [7.867, 9.804, 9.915], [2.608, 5.335, 4.738], [5.617, 0.778, 10.725], [7.899, 3.323, 1.619], [0.259, 6.623, 5.613], [2.961, 9.152, 1.199], [1.016, 9.126, 7.646], [7.219, 7.671, 5.928], [10.153, 10.91, 0.898], [7.026, 10.903, 1.841], [9.032, 7.109, 4.056], [4.714, 3.578, 3.8], [6.995, 10.847, 5.515], [5.321, 9.274, 0.511], [10.657, 2.675, 0.832], [9.891, 7.196, 8.214], [8.894, 2.056, 5.344], [3.628, 3.534, 9.416], [0.39, 5.847, 2.965], [0.096, 8.355, 2.184], [3.079, 7.122, 7.313], [3.004, 10.621, 7.025], [2.977, 1.559, 1.129], [10.623, 10.574, 9.481], [4.383, 10.965, 2.777], [8.258, 0.903, 7.786], [10.957, 3.86, 6.041], [2.085, 8.486, 4.866], [6.935, 3.483, 6.996], [5.348, 5.792, 4.912], [9.171, 7.626, 10.707], [5.311, 1.548, 8.069], [2.298, 4.669, 7.317], [0.377, 1.947, 9.347], [6.038, 9.744, 8.084], [6.276, 7.005, 0.114], [2.476, 1.875, 4.849], [8.747, 5.744, 6.389], [3.33, 7.054, 10.184], [7.784, 4.101, 4.458], [2.865, 6.857, 2.289], [10.354, 5.495, 0.628], [2.603, 3.739, 2.444], [7.812, 5.995, 2.136], [5.007, 1.236, 4.855], [4.57, 8.926, 5.878], [5.962, 3.386, 10.541], [10.578, 3.669, 3.452], [4.73, 5.068, 1.141], [2.757, 10.822, 9.808], [10.864, 0.61, 6.794], [6.967, 1.786, 3.452], [8.857, 9.355, 7.211], [9.421, 1.126, 2.971], [2.085, 2.012, 7.635], [4.819, 5.416, 8.23], [2.155, 4.586, 0.139], [0.721, 5.185, 9.146], [4.521, 3.449, 6.449]], "Zr": [[4.047, 5.446, 3.145], [9.382, 7.565, 6.09], [3.593, 1.526, 6.469], [6.931, 6.915, 3.931], [1.913, 8.725, 2.842], [7.291, 8.738, 0.543], [1.368, 0.193, 8.426]]}}, "run_times": ["melt and quench on the learned potential PET-MAD-S 1.6 (with VASP's single points, to correct its pressure), 6 runs (100 to 103 atoms): 4,907 to 10,257 s each on 4 vCPUs (AMD EPYC).", "r²SCAN+rVV10 relaxation in VASP, 6 runs (100 to 103 atoms): 386 to 966 s each on 16 vCPUs (AMD EPYC, Intel Xeon).", "r²SCAN response to a field in VASP, 4 runs (100 to 103 atoms): 1,249 to 2,523 s each on 16 vCPUs (AMD EPYC, Intel Xeon).", "r²SCAN+rVV10 force constants in VASP, 4 runs (100 to 103 atoms): 523 to 955 s each on 16 vCPUs (AMD EPYC, Intel Xeon).", "r²SCAN+rVV10 elastic constants in VASP, 6 runs (100 to 103 atoms): 761 to 2,018 s each on 16 vCPUs (AMD EPYC, Intel Xeon).", "HSE06 levels in VASP, 4 runs (100 to 103 atoms): 199 to 533 s each on 16 vCPUs (AMD EPYC, Intel Xeon).", "r²SCAN optical spectrum in VASP, 4 runs (100 to 103 atoms): 643 to 1,225 s each on 16 vCPUs (AMD EPYC)."]}